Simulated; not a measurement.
{"series": "Guests making the same hops into vacancies of amorphous Ta₃₆Si₁₄N₅₀, in which only the guest changes", "guest": "V", "host": "amorphous Ta₃₆Si₁₄N₅₀", "what": "One V atom on a site of Ta, hopping into a vacancy of that site's element beside it. A real glass needn't diffuse by vacancies, which can close up, above all when it's warm.", "method": "Plane-wave PAW DFT in our DFT code, in neutral cells at the host's own lattice, with a Gaussian smearing of 0.1 eV and no vibrational terms. r²SCAN relaxed the atoms to about 0.025 eV/Å, and ran climbing-image elastic bands to 0.06, at the one k-point (¼, ¼, ¼) and without the program's default test that a top has only one unstable direction. Its energies are single points with a search for lower electronic states, on a shifted 2×2×2 mesh, with a smooth cutoff centred on 510 eV, and are extrapolated to no smearing. PBEsol and RPBE have the same structures, scaled to the host's volume in that functional, with no relaxation or search of their own, so a very low barrier can come out negative. They start from r²SCAN's state, or for a foreign guest from V to Ni afresh, with a moment on it.", "search": "The learned potential PET-MAD-S 1.6 tried 24 random vacancies, each with up to three of its nearest like atoms. 20 stayed open at both ends of a hop with a barrier, and each took its easiest such hop. r²SCAN ran 12 of them for the host's own atom, and these are among those that it confirmed. So they aren't a fair sample of all its sites, and probably favour that atom over a guest. A guest starts from that atom's band. The potential also relaxed three bowed paths for it, and r²SCAN ran the lowest that went another way, if that was about as low. Other neighbours' hops, and the vacancy's way back round the guest, weren't tried.", "definitions": "The substitution energy is that of exchanging a host atom for the guest, with both elements as reservoirs. It and the binding count from any lower state to which the host relaxed once its atom was put back (host_settled_by_eV). A vacancy's formation energy is against its own element too. The binding is positive where the guest makes the vacancy cheaper to form. The barrier is the path's top over its start. The activation over the host's own atom is the guest's barrier, less that atom's on the same hop and less the binding. An element's reference is its crystal, relaxed in each functional: body-centred cubic V; body-centred cubic Ta. A rate is (kT/h) exp(−barrier/kT), with that prefactor assumed, for a guest that is already at the start. It ignores the hop back, and so is no rate of diffusion. Neighbours lie within 0.45 Å of the sum of the two covalent radii. Charges and volumes are Bader's, and are null where the program warned of unstable basins at or beside the guest, and for Be, whose charges proved erratic. Moments are Hirshfeld's, and in a host that is otherwise no magnet a small one on the cell alone may be an artefact. atoms_near lists those within 3.6 Å of the guest, by their x, y and z from it in Å. band is at the one k-point, and gives each image's distance of the guest from its start in Å, and its energy in eV. Of the other bands, an unfinished one was usually stopped as too high, so its top is no saddle, and one to no well ends under 0.05 eV below its top. band's_warnings are the program's own codes. estimated_change_at_a_relaxed_volume_eV comes from the pressures and the bulk modulus, and isn't included in any value.", "lab_check": "This sort of host hasn't been checked. In metallic glasses, changes between guests in the main method's mean activation over the host's own atom missed those in measured activation energies of diffusion by 105% of their size.", "known_errors": "Sites differ, and one guest's barriers in one host scatter by a median 60% of their mean. A missed path leaves a barrier too high. Twice as many bowed paths from another seed moved 48 barriers by a mean of 0.000 eV (0.0% of their mean size). Going from the one k-point to the mesh moved 1309 barriers of voids and vacancies by a mean of 0.05 eV (5% of their mean size), and a 3×3×3 mesh then moved 16 voids' barriers by a mean of 0.02 eV (1% of their mean size). VASP's r²SCAN, on the same structures, differed from 23 barriers by a mean of 0.005 eV (0.5% of their mean size). The test of a top's order left 13 voids' barriers unchanged, 12 of them in metallic glasses. Three more, in trial cells of nitrides, gave no comparison, as the repeat found a lower start. No larger cell was tried.", "the_host": {"cells": "3 periodic cells with no surface, chosen from four or five for a low energy and no strong Bragg peak, though so small a cell can be partly ordered or demixed. Learned potentials quenched them from the melt (NEP89, under 1 GPa, at about 500 K/ps; PET-MAD-S 1.6 at about 200 K/ps), with springs to keep hot anions from pairing. The learned PET-MAD-S 1.6 annealed each briefly and kept whichever of 320 or more local disturbances, swaps of unlike atoms among them, lowered it, and r²SCAN relaxed it to about zero stress. Such a glass can still settle further, and a deposited film can be more porous, less pure or crystalline.", "atoms_in_a_cell": {"N": 56, "Si": 16, "Ta": 40}, "in_r²SCAN_without_spin": {"density_g_cm3": 10.23, "one_cell's_rough_bulk_modulus_GPa": 190, "states_at_the_Fermi_level_per_eV_and_atom": 0.2}}, "over_the_hops": {"on_Ta_sites": {"substitution_energy_eV": {"count": 1, "mean": {"r²SCAN": -0.57, "PBEsol": -0.15, "RPBE": -0.31}, "methods'_agreement_beyond_0.05_eV": {"on_each_member's_sign": {"agree": 1, "disagree": 0}}}, "binding_to_the_vacancy_eV": {"count": 1, "mean": {"r²SCAN": -0.86, "PBEsol": -0.7, "RPBE": -0.74}, "methods'_agreement_beyond_0.05_eV": {"on_each_member's_sign": {"agree": 1, "disagree": 0}}}, "barrier_eV": {"count": 1, "mean": {"r²SCAN": 0.7, "PBEsol": 0.95, "RPBE": 0.73}, "methods'_agreement_beyond_0.05_eV": {"on_each_member's_sign": {"agree": 1, "disagree": 0}}}, "activation_over_the_host's_own_atom_eV": {"count": 1, "mean": {"r²SCAN": 0.55, "PBEsol": 0.66, "RPBE": 0.45}, "methods'_agreement_beyond_0.05_eV": {"on_each_member's_sign": {"agree": 1, "disagree": 0}}}}}, "hops": [{"hop": 1, "cell": 2, "between_sites_of": "Ta", "barrier_eV": {"r²SCAN": 0.7, "PBEsol": 0.95, "RPBE": 0.73}, "end_over_start_eV": {"r²SCAN": -0.95, "PBEsol": -0.78, "RPBE": -0.87}, "substitution_energy_eV": {"r²SCAN": -0.57, "PBEsol": -0.15, "RPBE": -0.31}, "binding_to_the_vacancy_eV": {"r²SCAN": -0.86, "PBEsol": -0.7, "RPBE": -0.74}, "activation_over_the_host's_own_atom_eV": {"r²SCAN": 0.55, "PBEsol": 0.66, "RPBE": 0.45}, "barrier_of_the_host's_own_atom_eV": {"r²SCAN": 1.01, "PBEsol": 0.99, "RPBE": 1.01}, "vacancy's_formation_energy_with_no_guest_eV": {"r²SCAN": 2.25, "PBEsol": 2.56, "RPBE": 1.8}, "log10_of_the_hop's_rate_per_s": {"100 °C": {"r²SCAN": 3.5, "PBEsol": 0.1, "RPBE": 3.0, "spread": 3.4}, "400 °C": {"r²SCAN": 7.9, "PBEsol": 6.1, "RPBE": 7.7, "spread": 1.8}}, "in_r²SCAN": {"with_no_vacancy": {"distance_from_the_site_Å": 0.1, "neighbours": {"N": {"count": 5, "shortest_Å": 2.01, "mean_Å": 2.09}, "Ta": {"count": 8, "shortest_Å": 2.78, "mean_Å": 3.09}}, "charge_e": 1.42, "volume_Å³": 9.0, "moment_μB": 1.6, "cell's_moment_μB": 2.0, "moment's_size_in_each_method_μB": {"r²SCAN": 1.6, "PBEsol": 0.9, "RPBE": 1.3}}, "at_the_start": {"neighbours": {"N": {"count": 5, "shortest_Å": 1.93, "mean_Å": 2.1}, "Si": {"count": 1, "shortest_Å": 3.03, "mean_Å": 3.03}, "Ta": {"count": 8, "shortest_Å": 2.9, "mean_Å": 3.23}}, "charge_e": 1.56, "volume_Å³": 9.3, "moment_μB": 1.4, "cell's_moment_μB": 1.6, "moment's_size_in_each_method_μB": {"r²SCAN": 1.4, "PBEsol": 0.9, "RPBE": 1.2}, "atoms_near": "N 0.90 -1.30 1.10; N -1.44 -1.23 -0.68; N -1.29 0.95 1.21; N -0.79 1.47 -1.50; N 1.06 -0.69 -1.94; Ta 1.89 1.95 1.04; Ta 2.55 0.61 -1.41; Ta -2.41 0.29 -1.79; Si 0.19 -2.83 1.07; Ta -0.34 -2.04 -2.28; Ta 2.51 -0.60 1.91; N 1.89 2.56 -0.96; Si -1.41 2.68 1.48; N 0.25 -3.38 -0.58; Ta -3.19 0.50 1.25; N 0.31 3.13 1.46; N -1.14 -2.59 2.11; Ta -0.02 3.44 -1.00; N 1.53 0.71 3.17"}, "at_the_top": {"neighbours": {"N": {"count": 4, "shortest_Å": 1.96, "mean_Å": 2.15}, "Si": {"count": 1, "shortest_Å": 2.78, "mean_Å": 2.78}, "Ta": {"count": 6, "shortest_Å": 2.98, "mean_Å": 3.28}}, "charge_e": 1.56, "volume_Å³": 11.0, "moment_μB": 1.8, "cell's_moment_μB": 2.2, "moment's_size_in_each_method_μB": {"r²SCAN": 1.8, "PBEsol": 1.3, "RPBE": 1.6}, "atoms_near": "N -0.82 -1.01 -1.47; N -1.01 1.29 1.10; N 1.59 -1.12 0.46; N -0.55 -2.24 1.33; N -0.32 1.74 -2.11; Si 0.83 -2.63 0.36; Ta -2.83 0.81 0.51; Ta -1.90 0.57 -2.44; N 1.65 -0.42 -2.80; Ta 2.37 2.26 0.38; Si -1.01 3.03 0.84; Ta 3.07 -0.23 1.23; N 2.03 1.01 2.46; Ta -2.55 -1.97 -1.23; N 0.71 3.33 0.65; N 0.86 -3.11 -1.30; Ta 0.24 -1.73 -3.04"}, "moving_most_across_the_top": "the guest", "at_the_end": {"neighbours": {"N": {"count": 5, "shortest_Å": 1.9, "mean_Å": 2.05}, "Si": {"count": 2, "shortest_Å": 2.79, "mean_Å": 2.79}, "Ta": {"count": 6, "shortest_Å": 2.97, "mean_Å": 3.34}}, "charge_e": 1.77, "volume_Å³": 9.2, "moment_μB": 1.2, "cell's_moment_μB": 1.2, "moment's_size_in_each_method_μB": {"r²SCAN": 1.2, "PBEsol": 0.9, "RPBE": 1.1}}, "jump_Å": 2.51, "neighbours_left_behind": 8, "other_atoms_that_moved_over_1_Å": [], "band": [[0.0, 0.0], [0.2, 0.14], [0.6, 0.47], [0.9, 0.7], [1.4, 0.23], [1.8, 0.02], [2.0, 0.1], [2.4, -0.76], [2.5, -1.0]], "moved_with_spin": true, "rise_in_the_cell's_pressure_from_start_to_top_GPa": 0.57, "estimated_change_at_a_relaxed_volume_eV": {"barrier": 0.01}}}], "run_times": ["r²SCAN relaxations and elastic bands in our DFT code, for a hop into a vacancy (111 atoms): 35 s on one H200.", "searches for lower electronic states, and single points in r²SCAN, PBEsol and RPBE, in our DFT code, 3 runs (111 to 112 atoms): 42 to 115 s each on one H200.", "a search for paths on the learned potential PET-MAD-S 1.6 (111 atoms): 656 s on 4 vCPUs (AMD EPYC).", "r²SCAN relaxations and elastic bands in our DFT code, for a hop into a vacancy (111 atoms): 122 s on one H100.", "searches for lower electronic states, and single points in r²SCAN, PBEsol and RPBE, in our DFT code, 3 runs (111 to 112 atoms): 31 to 100 s each on one H100.", "r²SCAN relaxations in our DFT code, of a guest on the host's site (112 atoms): 697 s on 8 vCPUs (Intel Xeon).", "r²SCAN relaxation of an element's crystal in our DFT code, 2 runs (1 atoms): 10 to 11 s each on 8 vCPUs (AMD EPYC).", "PBEsol relaxation of an element's crystal in our DFT code, 2 runs (1 atoms): 8 s each on 8 vCPUs (AMD EPYC).", "RPBE relaxation of an element's crystal in our DFT code, 2 runs (1 atoms): 8 to 9 s each on 8 vCPUs (AMD EPYC)."]}